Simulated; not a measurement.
{"formula": "C10H18Cl2N2O4Zn", "space_group": "C2/c", "property": "electric field gradients and quadrupole couplings", "method": {"name": "r²SCAN+rVV10", "program": "dft", "known_error": "In our tests on 74 crystals, 83 quadrupole couplings of various elements lay typically 10% from the measured ones, and within 25% four times in five, though small ones can be far off."}, "notes": ["The gradients are for atoms at rest. Vzz is the tensor's principal value of largest size. A coupling is the size of eQVzz/h, for the isotope's tabulated quadrupole moment Q (Stone, IAEA, INDC(NDS)-0833, 2021). A site's number counts its element's sites in the structure's order.", "Our tests had no ²H, and no ¹⁴N in a molecule. Where water or a CH₃, NH₃ or NH₄ group turns, a measured coupling is an average, and can be far smaller.", "The remaining notes are on the crystal's structure and ground state.", "In a crystal of molecules, the gap in r²SCAN+rVV10 was typically 35 to 45% narrower than by G₀W₀ in our tests."], "caution": "Some of these results are doubtful; see the notes after them.", "structure": {"cell": {"a": 18.412, "b": 5.903, "c": 13.136, "beta": 105.06}, "sites": [["N", "8f", 0.1054, 0.1571, 0.1472], ["H", "8f", 0.052, 0.0539, 0.9925], ["H", "8f", 0.0587, 0.1109, 0.1711], ["H", "8f", 0.0614, 0.3536, 0.0099], ["H", "8f", 0.1264, 0.3103, 0.1831], ["H", "8f", 0.1626, 0.1388, 0.9287], ["H", "8f", 0.1894, 0.1893, 0.5403], ["H", "8f", 0.1972, 0.3265, 0.0355], ["H", "8f", 0.2037, 0.0179, 0.2489], ["H", "8f", 0.2374, 0.486, 0.3876], ["Zn", "4e", 0, 0.5409, 0.25], ["C", "8f", 0.0887, 0.1907, 0.0308], ["C", "8f", 0.1262, 0.2496, 0.6898], ["C", "8f", 0.1635, 0.0261, 0.6744], ["C", "8f", 0.1661, 0.1694, 0.0117], ["C", "8f", 0.2018, 0.0294, 0.5828], ["O", "8f", 0.0578, 0.2354, 0.6935], ["O", "8f", 0.165, 0.4235, 0.6987], ["Cl", "8f", 0.0722, 0.3163, 0.3731]], "relaxed_in": "r²SCAN+rVV10", "starting_structure": "a measured one from the Crystallography Open Database"}, "values": {"sites": {"N": {"Vzz_1e21_V_per_m2": -2.47, "asymmetry": 0.94, "isotope": "14N", "quadrupole_coupling_size_MHz": 1.22, "highest_NQR_line_MHz": 1.2}, "H1": {"Vzz_1e21_V_per_m2": 2.72, "asymmetry": 0.06, "isotope": "2H", "quadrupole_coupling_size_MHz": 0.188, "highest_NQR_line_MHz": 0.144}, "H2": {"Vzz_1e21_V_per_m2": 3.01, "asymmetry": 0.02, "isotope": "2H", "quadrupole_coupling_size_MHz": 0.208, "highest_NQR_line_MHz": 0.157}, "H3": {"Vzz_1e21_V_per_m2": 2.72, "asymmetry": 0.06, "isotope": "2H", "quadrupole_coupling_size_MHz": 0.188, "highest_NQR_line_MHz": 0.144}, "H4": {"Vzz_1e21_V_per_m2": 2.22, "asymmetry": 0.04, "isotope": "2H", "quadrupole_coupling_size_MHz": 0.153, "highest_NQR_line_MHz": 0.117}, "H5": {"Vzz_1e21_V_per_m2": 2.82, "asymmetry": 0.02, "isotope": "2H", "quadrupole_coupling_size_MHz": 0.195, "highest_NQR_line_MHz": 0.147}, "H6": {"Vzz_1e21_V_per_m2": 2.73, "asymmetry": 0.04, "isotope": "2H", "quadrupole_coupling_size_MHz": 0.188, "highest_NQR_line_MHz": 0.143}, "H7": {"Vzz_1e21_V_per_m2": 2.74, "asymmetry": 0.01, "isotope": "2H", "quadrupole_coupling_size_MHz": 0.189, "highest_NQR_line_MHz": 0.143}, "H8": {"Vzz_1e21_V_per_m2": 2.59, "asymmetry": 0.07, "isotope": "2H", "quadrupole_coupling_size_MHz": 0.179, "highest_NQR_line_MHz": 0.138}, "H9": {"Vzz_1e21_V_per_m2": 2.74, "asymmetry": 0.02, "isotope": "2H", "quadrupole_coupling_size_MHz": 0.189, "highest_NQR_line_MHz": 0.143}, "Zn": {"Vzz_1e21_V_per_m2": -1.15, "asymmetry": 0.64, "isotope": "67Zn", "quadrupole_coupling_size_MHz": 3.4, "highest_NQR_line_MHz": 0.955}, "C1": {"Vzz_1e21_V_per_m2": 3.94, "asymmetry": 0.19}, "C2": {"Vzz_1e21_V_per_m2": 3.79, "asymmetry": 0.41}, "C3": {"Vzz_1e21_V_per_m2": 3.58, "asymmetry": 0.25}, "C4": {"Vzz_1e21_V_per_m2": 0.89, "asymmetry": 0.73}, "C5": {"Vzz_1e21_V_per_m2": 1.65, "asymmetry": 0.72}, "O1": {"Vzz_1e21_V_per_m2": 10.8, "asymmetry": 0.96, "isotope": "17O", "quadrupole_coupling_size_MHz": 6.68, "highest_NQR_line_MHz": 1.78}, "O2": {"Vzz_1e21_V_per_m2": -12.6, "asymmetry": 0.45, "isotope": "17O", "quadrupole_coupling_size_MHz": 7.8, "highest_NQR_line_MHz": 2.26}, "Cl": {"Vzz_1e21_V_per_m2": 10.7, "asymmetry": 0.07, "Vzz_axis": "towards a neighbouring Zn", "isotope": "35Cl", "quadrupole_coupling_size_MHz": 21.2, "highest_NQR_line_MHz": 10.6}}}, "ground_state": {"method": "r²SCAN+rVV10", "program": "dft", "energy_above_hull_meV_per_atom": 120, "magnetic_order": "none"}, "notes_on_the_results": {"notes": ["Among the atoms of Cl, Vzz lies along 2 different directions.", "By Löwdin's projections, Cl's p orbital along the axis of Vzz holds 1.81 electrons, and the two across it 1.95 each on average. These counts move charge from anions to cations, so they compare only between sites with like neighbours, and to about 0.03 electron. In our tests an imbalance of under 0.2 electron followed the gradient poorly.", "Where the asymmetry is near 1, Vzz's sign and axis say little."]}, "run_times": {"this_property": ["r²SCAN+rVV10 single point with electric field gradients (74 atoms, 81 k-points): 15 s on 16 vCPUs (AMD EPYC).", "r²SCAN+rVV10 single point (74 atoms, 81 k-points): 63 s on 16 vCPUs (Intel Xeon).", "Together these used 21 vCPU-minutes."]}}